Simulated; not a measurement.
{"formula": "PdAl", "space_group": "Pm-3m", "property": "relaxed structure and ground state", "method": {"name": "r²SCAN0", "program": "dft", "in_general": "The crystal is relaxed with density functional theory in a plane-wave PAW code, using r²SCAN0, a hybrid of r²SCAN with a quarter of exact exchange, with spin. DFT starts from a learned potential's guess (PET-MAD or PET-OMat) where that lies near the starting structure, and from the starting structure too where the guess goes far. A few collinear magnetic orders are tried wherever a moment survives, and the relaxation keeps the starting symmetry unless such an order lowers it. All this is at 0 K, for perfectly ordered crystals, without zero-point energy, spin–orbit coupling, a Hubbard U or long-range dispersion forces. Here r²SCAN relaxes each crystal first and searches its magnetic orders. r²SCAN0 then relaxes it again on a coarser k-mesh, and its energy is corrected to the usual mesh by the change that r²SCAN shows between the two. In HSE06, where we tested it, that leaves an error of about 2 meV per atom in an insulator, and up to 20 in a metal. Where both functionals give a crystal no moments and a gap of over 0.15 eV, and r²SCAN shows that the coarser mesh displaces its structure, that is corrected in the same way."}, "notes": ["r²SCAN0 began from r²SCAN's result, and ran on a coarser k-mesh. Its energy is corrected to the usual mesh by the change that r²SCAN shows between the two, which in a metal leaves it uncertain by 5 to 20 meV per atom."], "structure": {"cell": {"a": 3.036}, "sites": [["Pd", "1a", 0, 0, 0], ["Al", "1b", 0.5, 0.5, 0.5]], "relaxed_in": "r²SCAN0", "starting_structure": "a calculated one from the Materials Project", "before_relaxation": {"space_group": "Pm-3m", "cell": {"a": 3.051}, "sites": [["Pd", "1a", 0, 0, 0], ["Al", "1b", 0.5, 0.5, 0.5]]}}, "values": {"volume_Å3_per_atom": 13.99, "density_g_per_cm3": 7.92, "formation_energy_eV_per_atom": -1.075, "band_gap_eV": 0.0, "magnetic_order": "none"}, "notes_on_the_results": {"notes": ["Relaxed PdAl: space group Pm-3m, 2 atoms in the primitive cell, 13.99 Å³ per atom, 7.92 g/cm³", "Neighbours: Pd has 8 Al at 2.63 Å and 6 Pd at 3.04 Å. Al has 8 Pd at 2.63 Å and 6 Al at 3.04 Å.", "Formation energy: −1.075 eV per atom, from fcc Pd (space group Fm-3m, ferromagnetic in the lowest state that our search found in r²SCAN0, unlike the real metal) and fcc Al (space group Fm-3m).", "Magnetism: no moments. No lower state with moments came from a search in r²SCAN, or from a start with high spins in r²SCAN0.", "r²SCAN had relaxed the crystal to 14.21 Å³ per atom.", "Band gap (r²SCAN0): none, so it is a metal."]}, "run_times": {"this_calculation": ["r²SCAN single point, 6 runs (2 atoms): from 3 s (2,048 k-points, spin-polarised, light settings) to 14 s (8,788 k-points) on 4 vCPUs, summing to 41 s.", "r²SCAN relaxation, 2 runs (2 atoms): 3 s (3,456 k-points, 2 steps) and 9 s (8,788 k-points, 5 steps) on 4 vCPUs.", "r²SCAN0 single point, 3 runs (2 atoms, 1,458 k-points): from 91 s to 2.4 min (spin-polarised) on 16 vCPUs (Intel Xeon), summing to 6.1 min.", "r²SCAN0 relaxation (2 atoms, 1,458 k-points, 4 steps): 2.6 min on 16 vCPUs (AMD EPYC).", "Together these used 2.4 vCPU-hours."]}}